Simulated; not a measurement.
{"formula": "Rb2CeO3", "space_group": "C2/m", "property": "refractive index and optical absorption", "method": {"name": "r²SCAN by independent particles, moved to HSE06's gap, without excitons, local fields, phonons or spin–orbit coupling", "program": "dft", "known_error": "In our tests on 54 crystals with direct gaps over 1.2 eV, it missed the refractive index measured below the gap by 3% on average, while Abbe numbers were about a quarter too high, and absorption near the edge was often only half the measured."}, "notes": ["r²SCAN misplaces the f levels of Ce, so the transitions from or to them are unreliable.", "The onsets share the error of HSE06's gap. In our three tests on gaps that end in an empty f level, HSE06 without spin–orbit coupling lay 0 to 1.1 eV above the measured optical gap.", "The remaining notes are on the crystal's structure and ground state.", "The gap in r²SCAN is typically 20 to 30% too narrow, by our tests."], "caution": "Some of these results are doubtful; see the notes after them.", "values": {"refractive_index_at_long_wavelengths": 1.88, "electronic_permittivity": 3.54, "refractive_index_at_589_nm": 1.93, "refractive_index_at_589_nm_by_polarisation": {"perpendicular to the ab plane": 1.86, "along b": 1.97, "along a": 1.97}, "birefringence_at_long_wavelengths": 0.087, "birefringence_at_589_nm": 0.105, "abbe_number": 22, "onset_of_direct_absorption_at_1_per_μm_eV": 4.14, "onset_above_band_gap_eV": 0.12, "onset_of_direct_absorption_at_10_per_μm_eV": 4.32, "direct_absorption_at_589_nm_per_μm": 0, "efficiency_of_an_ideal_solar_cell_0.5_μm_thick_by_direct_absorption_percent": 0.0}, "structure": {"cell": {"a": 6.376, "b": 10.998, "c": 6.913, "beta": 108.3}, "sites": [["Rb", "2a", 0, 0, 0], ["Rb", "2d", 0, 0.5, 0.5], ["Rb", "4g", 0, 0.3446, 0], ["Ce", "4h", 0, 0.1671, 0.5], ["O", "4i", 0.1664, 0, 0.6838], ["O", "8j", 0.2354, 0.1993, 0.3127]], "relaxed_in": "r²SCAN", "starting_structure": "a calculated one from the Materials Project"}, "ground_state": {"method": "r²SCAN", "program": "dft", "energy_above_hull_meV_per_atom": 0, "magnetic_order": "none"}, "notes_on_the_results": {"notes": ["Every transition is moved up by 1.54 eV, which makes the least direct gap 4.03 eV, as in HSE06. That is also its band gap, to within 0.02 eV.", "The transition across r²SCAN's least direct gap, at Γ, is forbidden or nearly so: its Kane energy 2|p|²/m is under 0.01 eV. The first transition at that point whose mean Kane energy is 1 eV or more lies 2.56 eV higher.", "The polarisations' onsets lie close together: their spread, from where one reaches 1 per μm to where all do, is 0.04 eV.", "Up to 11 eV, the mean ε₂, smoothed by 0.1 eV, has peaks of 3.3 at 4.6 eV, 2.1 at 7.0 eV, 3.0 at 9.4 eV and 4.1 at 10.5 eV.", "Spin–orbit coupling, which is left out, narrows the band gap by 0.08 eV, and may move the onsets by as much.", "The remaining notes are on the crystal's structure and ground state.", "Only estimates put some other structures of this formula higher, so one may still be lower. They rest partly on a stored DFT result in the DFT code's r²SCAN+rVV10, shifted by a fit to the scale of the DFT code's r²SCAN, and partly on structures that a learned potential relaxed, and DFT didn't."]}, "run_times": {"this_property": ["HSE06 single point with band energies (12 atoms, 45 k-points, bands at 7 k-points): 82 s on 16 vCPUs (AMD EPYC 9R45).", "r²SCAN single point with independent-particle optics (12 atoms, 84 k-points, 118 bands, k·p interpolation between the k-points): 2.8 min on 4 vCPUs (Intel Xeon).", "r²SCAN single point with independent-particle optics (12 atoms, 84 k-points, 1 k-point for the optics, 44 empty bands): 60 s on 4 vCPUs (Intel Xeon).", "Together these used 37 vCPU-minutes."]}}